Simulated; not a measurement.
{"formula": "LaBiS3", "space_group": "P2_1/m", "property": "refractive index and optical absorption", "method": {"name": "r²SCAN with spin–orbit coupling, by independent particles, with the shift that would give HSE06's gap without the coupling, and without excitons, local fields or phonons", "program": "dft", "known_error": "In our tests it missed 15 measured gaps of compounds of Tl, Pb or Bi by 0.4 eV on average, mostly too low, and eight refractive indices were 4% too high."}, "notes": ["Each transition is smeared by 0.1 eV, which limits how well an onset is placed.", "r²SCAN misplaces the f levels of La, so the transitions from or to them are unreliable.", "The remaining notes are on the crystal's structure and ground state.", "Without spin–orbit coupling, the gap in r²SCAN+rVV10 of a compound of Pb, Bi or Po can be far wider than the real one, as it is in PbTe and Bi₂Te₃.", "With spin–orbit coupling a gap in r²SCAN+rVV10 is usually too narrow, so it needn't be nearer the real one than the gap without."], "caution": "Some of these results are doubtful; see the notes after them.", "structure": {"cell": {"a": 7.97, "b": 4.048, "c": 8.064, "beta": 93.27}, "sites": [["La", "2e", 0.1256, 0.25, 0.2798], ["Bi", "2e", 0.6529, 0.25, 0.1694], ["S", "2e", 0.1205, 0.25, 0.8942], ["S", "2e", 0.6108, 0.25, 0.8223], ["S", "2e", 0.8198, 0.25, 0.4729]], "relaxed_in": "r²SCAN+rVV10", "starting_structure": "a calculated one from the Alexandria database"}, "values": {"refractive_index_at_long_wavelengths": 3.13, "electronic_permittivity": 9.8, "refractive_index_at_589_nm": 3.74, "refractive_index_at_589_nm_by_polarisation": {"at 21° from a": 3.62, "at 25° from c": 3.78, "along b": 3.82}, "birefringence_at_long_wavelengths": 0.124, "birefringence_at_589_nm": 0.204, "abbe_number": null, "onset_of_direct_absorption_at_1_per_μm_eV": 1.39, "onset_above_band_gap_eV": 0.03, "onset_of_direct_absorption_at_10_per_μm_eV": 2.18, "direct_absorption_at_589_nm_per_μm": 7.3, "efficiency_of_an_ideal_solar_cell_0.5_μm_thick_by_direct_absorption_percent": 31.7}, "ground_state": {"method": "r²SCAN+rVV10", "program": "dft", "energy_above_hull_meV_per_atom": 45, "magnetic_order": "none"}, "notes_on_the_results": {"notes": ["Every transition is moved up by 0.33 eV, which without the coupling would make the least direct gap 1.95 eV, as in HSE06. The coupling narrows r²SCAN's least direct gap by 0.60 eV, to 1.02 eV, which the shift makes 1.35 eV. It narrows r²SCAN's band gap by 0.60 eV, and the same change turns the 1.95 eV in HSE06 into 1.35 eV.", "Some polarisation reaches 1 per μm at 1.35 eV, and at 1.53 eV all of them do, a spread of 0.18 eV. The first polarisation lies along b and the last at 30° from a, 90° apart.", "Up to 8 eV, the mean ε₂, smoothed, has a peak of 13 at 3.8 eV.", "Light of 589 nm lies above the direct gap, so the index there is the real part of a complex one, which we haven't tested and which can change fast with the wavelength. The mean index rises by 0.2579 from 656 to 486 nm, for an Abbe number of 10.6, which doesn't count, since the crystal absorbs at or near those wavelengths.", "Sunlight (AM1.5G) offers 34.6 mA/cm² above the band gap of 1.35 eV, of which a film 500 nm thick on a mirror, with no reflection at its front, absorbs 32.7. With only the radiative loss of a perfect absorber with that gap, a film's efficiency would be 31.7%.", "Without the coupling, by the same functional and shift, absorption would reach 1 per μm at 2.06 eV, which is 0.11 eV above its band gap of 1.95 eV; the spread between polarisations would be 0.29 eV; at 589 nm the absorption would be 1.3 per μm and the index 3.45; a film's efficiency would be 20.5%.", "The remaining notes are on the crystal's structure and ground state.", "The crystal lies 45 meV per atom above another structure of this formula, one built by analogy with a form of LaTmS₃, in space group P2_1/m too but with its atoms arranged differently."]}, "run_times": {"this_property": ["r²SCAN single point, 2 runs (10 atoms): 7 s (36 k-points) and 22 s (168 k-points) on 4 vCPUs (AMD EPYC).", "r²SCAN single point with band energies, 3 runs (10 atoms, 36 k-points): from 8 s (bands at 20 k-points) to 14 s (bands at 17 k-points) on 4 vCPUs (AMD EPYC), summing to 36 s.", "HSE06 single point with band energies (10 atoms, 36 k-points, bands at 3 k-points): 21 s on 16 vCPUs (AMD EPYC).", "r²SCAN+SOC single point with band energies (10 atoms, 36 k-points, with a search for the band edges over many further k-points): 12 s on 16 vCPUs (AMD EPYC).", "r²SCAN+SOC single point with independent-particle optics (10 atoms, 72 k-points, 1,944-point k-mesh for the optics, 144 empty bands): 20 min on 32 vCPUs (AMD EPYC).", "r²SCAN single point with independent-particle optics (10 atoms, 72 k-points, 1,944-point k-mesh for the optics, 72 empty bands): 2.8 min on 16 vCPUs (AMD EPYC).", "r²SCAN single point with independent-particle optics (10 atoms, 72 k-points, 72 empty bands): 10 min on 4 vCPUs (AMD EPYC).", "Together these used 12 vCPU-hours."]}}